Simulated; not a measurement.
{"formula": "KBeP", "space_group": "Pnma", "property": "relaxed structure and formation energy", "method": {"name": "r²SCAN", "program": "dft", "known_error": "On compounds other than oxides and halides in our tests, it missed measured formation enthalpies by 0.06 eV per atom and volumes by 1.6% on average. Its competing phases and elements may have used any of our builds. Put on one zero, their energies agreed within 0.13 meV per atom in nine of ten, but about one magnetic run in fifty ended in another state."}, "notes": ["A learned potential took the relaxation's first steps, and DFT finished it. No distortion of lower symmetry was looked for, except any that an order of spins or orbitals brings, so the crystal may be unstable against one.", "The hull is built from a list of measured and predicted phases of these elements, in the same method. Most of those were relaxed by a learned potential and then loosely by DFT, which in a few left the potential's cell as it was.", "The formation energy is relative to bcc K, hcp Be and black P (measured enthalpies usually start from red P or else from white P, which lies higher).", "The gap in r²SCAN is typically 20 to 30% too narrow, by our tests."], "structure": {"cell": {"a": 6.022, "b": 3.714, "c": 12.156}, "sites": [["K", "4c", 0.0941, 0.25, 0.161], ["Be", "4c", 0.066, 0.25, 0.4651], ["P", "4c", 0.3557, 0.25, 0.892]], "relaxed_in": "r²SCAN", "before_relaxation": {"source": "a calculated one from the Open Quantum Materials Database", "space_group": "Pnma", "cell": {"a": 6.156, "b": 3.718, "c": 12.045}, "sites": [["K", "4c", 0.0901, 0.25, 0.1593], ["Be", "4c", 0.0646, 0.25, 0.4652], ["P", "4c", 0.3509, 0.25, 0.8933]]}}, "values": {"formation_energy_eV_per_atom": -0.595, "energy_above_hull_meV_per_atom": 0, "cohesive_energy_eV_per_atom": 3.27, "band_gap_eV": 2.38, "gap_is_direct": false, "least_direct_gap_eV": 2.59, "density_g_per_cm3": 1.93, "volume_Å3_per_atom": 22.65, "magnetic_order": "none", "dimensions_of_bonding": 3, "is_polar": false, "nearest_neighbours_Å": {"Be–P": 2.11, "K–Be": 3.23}, "neighbours": {"K": "5 Be at 3.23 to 3.70 Å, 5 P (2 at 3.35, 2 at 3.38 and 1 at 3.63 Å) and 4 K at 3.71 Å [2 more P at 3.85 Å]", "Be": "3 P (2 at 2.11 and 1 at 2.15 Å), 2 Be at 2.19 Å and 5 K at 3.23 to 3.70 Å", "P": "3 Be (2 at 2.11 and 1 at 2.15 Å) and 5 K (2 at 3.35, 2 at 3.38 and 1 at 3.63 Å)"}, "lowest_mixture_of_other_formulas": [{"formula": "KBe4P3", "space_group": "P4/mmm", "share_of_atoms": 0.533, "formation_energy_eV_per_atom": -0.475, "structure_is_from": "Alexandria"}, {"formula": "K4BeP2", "space_group": "R-3m", "share_of_atoms": 0.467, "formation_energy_eV_per_atom": -0.519, "structure_is_from": "the Materials Project"}], "energy_above_that_mixture_meV_per_atom": -99}, "notes_on_the_results": {"notes": ["Through its 3 P, Be shares edges with 2 Be, and corners with 2 Be (Be–P–Be 123°). That count leaves out K.", "Another structure of this formula, one built by analogy with a form of KZnP, in space group P6_3/mmc, lies 34 meV per atom above the crystal.", "The relaxed crystal is itself among the listed phases, one from OQMD.", "No moments survive from a start with parallel spins.", "The band gap is indirect, from Γ to a point near k = (0, 0.48, 0.01). The least direct gap lies at Γ. Here k is in the reciprocal axes of the conventional cell."]}, "run_times": {"relaxation_and_ground_state": ["The learned potential PET-MAD, first guess at the structure, which DFT may not use (12 atoms): 13 s on 4 vCPUs (Intel Xeon).", "r²SCAN single point, 2 runs (12 atoms): 10 s (162 k-points) and 11 s (32 k-points, spin-polarised) on 4 vCPUs (AMD EPYC).", "r²SCAN relaxation (12 atoms, 32 k-points, 5 steps): 13 s on 4 vCPUs (AMD EPYC).", "r²SCAN single point with band energies (12 atoms, 32 k-points, bands at 81 k-points): 8 s on 16 vCPUs (AMD EPYC).", "r²SCAN single point with band energies, 5 runs (12 atoms, 32 k-points): from 7 s (bands at 23 k-points) to 10 s (bands at 40 k-points) on 4 vCPUs (AMD EPYC), summing to 40 s.", "Together these used 7.9 vCPU-minutes."]}}